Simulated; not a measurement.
{"formula": "Ba8CaAu4", "space_group": "C2/m", "property": "magnetic ground state among collinear orders", "method": {"name": "r²SCAN", "program": "dft", "known_error": "On metals with no moment on V to Ni or in an f shell in our tests, it told rightly whether a magnet has a net moment or is an antiferromagnet in 4 of 7, gave moments to 7 of 18 that have no magnetic order, and made weak magnets' moments several times too large. Its competing phases and elements may have used any of our builds. Put on one zero, their energies agreed within 0.13 meV per atom in nine of ten, but about one magnetic run in fifty ended in another state."}, "notes": ["The moments are spins alone, and a site's is that within a sphere whose radius is about 0.4 of its atom's shortest bond.", "The values with spin–orbit coupling rest on a further run, with no atom moved and the spins started along c. All the others leave it out.", "The polarisation is averaged over about 0.1 eV."], "caution": "Some of these results are doubtful; see the notes after them.", "structure": {"cell": {"a": 22.746, "b": 4.728, "c": 15.595, "beta": 130.4}, "sites": [["Ba", "4i", 0.0412, 0, 0.7456], ["Ba", "4i", 0.2987, 0, 0.9304], ["Ba", "4i", 0.3361, 0, 0.6648], ["Ba", "4i", 0.3692, 0, 0.4098], ["Ca", "2a", 0, 0, 0], ["Au", "4i", 0.1462, 0, 0.4623], ["Au", "4i", 0.3317, 0, 0.1685]], "relaxed_in": "r²SCAN", "starting_structure": "a calculated one from the Alexandria database"}, "values": {"magnetic_order": "ferromagnetic", "kind_of_order_is_decided_in_this_method": false, "net_moment_μB_per_formula_unit": 0.72, "magnetisation_T": 0.013, "site_moments_μB": {"Ca": 0.13}, "spin_polarisation_at_fermi_level_percent": 8, "with_spin_orbit": {"net_spin_moment_μB_per_formula_unit": 0.47}, "without_it_on_the_same_k_points": {"net_spin_moment_μB_per_formula_unit": 0.42}, "list_of_orders": [{"order": "parallel spins", "energy_meV_per_magnetic_atom": 0}, {"order": "no moments", "energy_meV_per_magnetic_atom": 19.8}]}, "ground_state": {"method": "r²SCAN", "program": "dft", "energy_above_hull_meV_per_atom": 41}, "notes_on_the_results": {"notes": ["By their coarse meshes of k-points, the list's energies can be several meV off.", "The magnetic order is undecided, since no order with opposed spins was tried. The values are for parallel spins. DFT often gives a metal weak moments that the real one lacks, so this one's may not be real.", "This is the lowest state found from two collinear starts. The list's distances and energies, per Ca, are from rougher runs with fewer k-points, on the structure relaxed from parallel spins. With the two compared states relaxed and with the full k-points, the best other state lies 19.4 meV per Ca higher. Most of the moment lies outside the spheres of the atoms that count as magnetic, so these energies aren't couplings between those atoms' spins.", "Its states at the Fermi level have no value with spin–orbit coupling, since the ground state and the further runs with it and without it don't all have the same net moment, which may or may not be the coupling's doing."]}}